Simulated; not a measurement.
{"formula": "CeP5O14", "space_group": "P1", "property": "Bader charges", "method": {"name": "r²SCAN+U (U = 1 eV on Ce), with Bader's analysis of the density", "program": "our DFT code", "known_error": "In our tests on over 100 crystals, our DFT code's and VASP's mean charges of an element differed by 0.01 e in the median, and by about 0.3 e at most, in perchlorates, where our DFT code's match a calculation with all the electrons."}, "notes": ["Sites are numbered by element in the order of the structure's list, and are given only where an element's atoms differ by 0.05 e or more.", "A Bader charge is not an oxidation state: in a salt it's usually smaller, and in an alloy it also counts how the atoms share the space.", "Our own script averages the atoms' charges, and gives any maximum of the density on a bond between two like atoms of a non-metal or metalloid to those atoms.", "The remaining notes are on the crystal's structure and ground state.", "A real form can lie above another if it is made at high pressure or temperature. DFT can also misrank two forms, as r²SCAN puts rutile above anatase, and hcp Co above bcc.", "In our tests on UO₂, CeO₂ and CeF₃, the gap in r²SCAN+U was about 1 to 3 eV too narrow (against the measured gaps in Chen and Kaltsoyannis, J. Phys. Chem. C 126, 11426, 2022; Lukens et al., Chemical Science, 2023; and Itoh et al., Journal of Luminescence, 2009).", "r²SCAN+U can choose the wrong magnetic order, or give one to a crystal that really has none."], "caution": "The crystal's structure or ground state is in some doubt; see the notes after the results.", "structure": {"cell": {"a": 7.257, "b": 8.97, "c": 9.269, "alpha": 82.25, "beta": 77.06, "gamma": 69.5}, "sites": [["Ce", "1a", -0.0098, 0.0034, 0], ["Ce", "1a", 0.4656, 0.5055, 0.4661], ["P", "1a", 0.2612, 0.4036, 0.157], ["P", "1a", 0.3175, 0.9559, 0.4339], ["P", "1a", 0.3603, 0.12, 0.6725], ["P", "1a", 0.3728, 0.5888, 0.8802], ["P", "1a", 0.4258, 0.0601, 0.1272], ["P", "1a", 0.7858, 0.9383, 0.6795], ["P", "1a", 0.7999, 0.467, 0.9085], ["P", "1a", 0.8449, 0.6243, 0.1465], ["P", "1a", 0.8824, 0.605, 0.6009], ["P", "1a", 0.8947, 0.1148, 0.405], ["O", "1a", 0.0381, 0.5031, 0.2105], ["O", "1a", 0.0892, 0.5921, 0.5282], ["O", "1a", 0.1081, 0.0922, 0.4464], ["O", "1a", 0.1967, 0.1213, 0.8], ["O", "1a", 0.2245, 0.744, 0.9238], ["O", "1a", 0.2499, 0.2333, 0.1548], ["O", "1a", 0.3097, 0.7958, 0.4298], ["O", "1a", 0.3208, 0.4461, 0.9876], ["O", "1a", 0.3258, 0.9611, 0.0818], ["O", "1a", 0.3624, 0.2634, 0.5745], ["O", "1a", 0.3924, 0.4171, 0.2502], ["O", "1a", 0.3974, 0.972, 0.5715], ["O", "1a", 0.4135, 0.5361, 0.7286], ["O", "1a", 0.4575, 0.01, 0.2988], ["O", "1a", 0.5666, 0.0456, 0.7363], ["O", "1a", 0.577, 0.5819, 0.9258], ["O", "1a", 0.612, 0.0844, 0.043], ["O", "1a", 0.6677, 0.5855, 0.2301], ["O", "1a", 0.7333, 0.6008, 0.5181], ["O", "1a", 0.7609, 0.2703, 0.4607], ["O", "1a", 0.7797, 0.765, 0.6969], ["O", "1a", 0.8276, 0.304, 0.972], ["O", "1a", 0.8339, 0.9712, 0.5066], ["O", "1a", 0.8588, 0.786, 0.1311], ["O", "1a", 0.898, 0.5636, 0.9782], ["O", "1a", 0.8938, 0.4725, 0.74], ["O", "1a", 0.9201, 0.0768, 0.2507], ["O", "1a", 0.9241, 0.9641, 0.7592]], "relaxed_in": "r²SCAN+U (U = 1 eV on Ce)", "starting_structure": "a measured one from the Crystallography Open Database"}, "values": {"mean_charges_e": {"Ce": 2.42, "P": 3.88, "O": -1.56}, "charges_of_unlike_sites_e": {"P1": 3.91, "P2": 3.9, "P3": 3.86, "P4": 3.89, "P5": 3.85, "P6": 3.9, "P7": 3.9, "P8": 3.86, "P9": 3.86, "P10": 3.88, "O1": -1.6, "O2": -1.53, "O3": -1.6, "O4": -1.53, "O5": -1.53, "O6": -1.6, "O7": -1.52, "O8": -1.61, "O9": -1.53, "O10": -1.53, "O11": -1.52, "O12": -1.6, "O13": -1.54, "O14": -1.59, "O15": -1.6, "O16": -1.6, "O17": -1.53, "O18": -1.53, "O19": -1.53, "O20": -1.53, "O21": -1.6, "O22": -1.52, "O23": -1.6, "O24": -1.53, "O25": -1.6, "O26": -1.6, "O27": -1.53, "O28": -1.52}, "mean_basin_volumes_Å3": {"Ce": 17.5, "P": 2.9, "O": 16.8}}, "ground_state": {"method": "r²SCAN+U", "program": "our DFT code", "energy_above_hull_meV_per_atom": 7, "magnetic_order": "ferromagnetic", "kind_of_order_is_decided_in_this_method": false}, "notes_on_the_results": {"notes": ["The basins leave out 3% of the cell, where the density is under 0.001 electrons per bohr³.", "The remaining notes are on the crystal's structure and ground state.", "The crystal lies 7 meV per atom above another structure of this formula, one from the Materials Project in space group P2_1/c.", "The magnetic order is undecided, since the lowest states are too close to rank with confidence."]}, "run_times": {"this_property": ["Our DFT code, r²SCAN+U single point with Bader charges (40 atoms, 80 k-points, spin-polarised): 8.5 min on 16 vCPUs (Intel Xeon)."]}}